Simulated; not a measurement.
{"formula": "Hf5Bi4", "space_group": "I4/m", "property": "relaxed structure and formation energy", "method": {"name": "r²SCAN+rVV10", "program": "our DFT code"}, "notes": ["A learned potential took the relaxation's first steps, and DFT finished it. No distortion of lower symmetry was looked for, except any that an order of spins or orbitals brings, so the crystal may be unstable against one.", "The values with spin–orbit coupling rest on a further run, with no atom moved and the spins started along c. All the others leave it out. In our tests on six compounds, our DFT code and VASP differed by 0.01 eV per atom on average in the coupling's effect on the formation energy.", "The hull is built from a list of measured and predicted phases of these elements, in the same method. Most of those were relaxed by a learned potential and then loosely by DFT, which in a few left the potential's cell as it was.", "In our tests the cohesive energies of 22 transition metals missed by 0.4 eV per atom on average, and a compound carries its elements' errors in proportion.", "Without spin–orbit coupling, which lowers free atoms of Tl, Pb, Bi and Po, the cohesive energy is too high.", "The states at the Fermi level are averaged over about 0.1 eV.", "A label such as Hf1 counts that element's sites, in the structure's order.", "The formation energy is relative to hcp Hf and rhombohedral Bi.", "Our list of phases has no other structure of this formula, so none was compared.", "r²SCAN+rVV10 can give a metal moments that are too large, or that the real one lacks, and can choose the wrong order."], "values": {"formation_energy_eV_per_atom": -0.234, "energy_above_hull_meV_per_atom": 37, "cohesive_energy_eV_per_atom": 5.08, "band_gap_eV": 0.0, "states_at_fermi_level_per_eV_per_atom": 0.76, "unenhanced_sommerfeld_coefficient_mJ_per_K2_per_mol_of_atoms": 1.8, "density_g_per_cm3": 12.38, "volume_Å3_per_atom": 25.76, "magnetic_order": "ferromagnetic", "kind_of_order_is_decided_in_this_method": true, "net_moment_μB_per_formula_unit": 1.93, "formation_energy_with_spin_orbit_eV_per_atom": -0.214, "band_gap_with_spin_orbit_eV": 0.0, "states_at_fermi_level_with_spin_orbit_per_eV_per_atom": 0.83, "dimensions_of_bonding": 3, "is_polar": false, "nearest_neighbours_Å": {"Hf–Bi": 2.98, "Hf–Hf": 3.13}, "neighbours": {"Hf1": "8 Hf at 3.13 Å and 4 Bi at 3.20 Å [cuboctahedron]", "Hf2": "5 Bi (1 at 2.98, 2 at 2.99 and 2 at 3.02 Å) and 6 Hf (2 at 3.13, 2 at 3.44 and 2 at 3.62 Å)", "Bi": "6 Hf at 2.98 to 3.20 Å"}, "shortest_distances_of_other_pairs_Å": {"Bi–Bi": 3.86}, "lowest_mixture_of_other_formulas": [{"formula": "HfBi", "space_group": "Cmcm", "share_of_atoms": 0.667, "formation_energy_eV_per_atom": -0.286, "structure_is_from": "the Materials Project"}, {"formula": "Hf2Bi", "space_group": "C2/m", "share_of_atoms": 0.333, "formation_energy_eV_per_atom": -0.239, "structure_is_from": "the Materials Project"}], "energy_above_that_mixture_meV_per_atom": 37}, "structure": {"cell": {"a": 10.853, "c": 3.937}, "sites": [["Hf", "2a", 0, 0, 0], ["Hf", "8h", 0.315, 0.3737, 0], ["Bi", "8h", 0.0531, 0.2903, 0]], "relaxed_in": "r²SCAN+rVV10", "before_relaxation": {"source": "a calculated one from the Alexandria database", "space_group": "I4/m", "cell": {"a": 11.054, "c": 3.857}, "sites": [["Hf", "2a", 0, 0, 0], ["Hf", "8h", 0.3143, 0.3719, 0], ["Bi", "8h", 0.0519, 0.2924, 0]]}}, "notes_on_the_results": {"notes": ["The relaxed crystal is itself among the listed phases, one from Alexandria."], "on_the_method": {"known_error": "On compounds with a large volume per atom in our tests, it missed measured formation enthalpies by 0.06 eV per atom and volumes by 1.7% on average. Its competing phases and elements may have used any of our builds. Put on one zero, their energies agreed within 0.13 meV per atom in nine of ten, but about one magnetic run in fifty ended in another state."}}, "run_times": {"relaxation_and_ground_state": ["The learned potential PET-MAD, first guess at the structure, which DFT may not use (9 atoms): 16 s on 4 vCPUs (AMD EPYC).", "Our DFT code, r²SCAN+rVV10 single point, 2 runs (9 atoms): 8 s (160 k-points, light settings) and 12 s (48 k-points, spin-polarised) on 4 vCPUs (AMD EPYC).", "Our DFT code, r²SCAN+rVV10 single point, 12 runs: from 7 s (9 atoms, 160 k-points, spin-polarised, light settings) to 75 s (18 atoms, 96 k-points, spin-polarised, light settings) on 16 vCPUs, summing to 4.8 min.", "Our DFT code, r²SCAN+rVV10 relaxation, 5 runs: from 12 s (9 atoms, 160 k-points, 7 steps) to 77 s (18 atoms, 80 k-points, spin-polarised, 9 steps) on 16 vCPUs, summing to 3.1 min.", "Our DFT code, r²SCAN+rVV10 single point with band energies (9 atoms, 648 k-points, bands at 166 k-points, spin-polarised): 64 s on 16 vCPUs (Intel Xeon).", "Our DFT code, r²SCAN+rVV10 single point with density of states (9 atoms, 81 k-points, 648-point k-mesh for the density of states, spin-polarised): 16 s on 16 vCPUs (AMD EPYC).", "Our DFT code, r²SCAN+rVV10+SOC single point with density of states (9 atoms, 81 k-points, 648-point k-mesh for the density of states): 33 s on 16 vCPUs (AMD EPYC).", "Together these used 2.7 vCPU-hours."]}}